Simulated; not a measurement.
{"formula": "Co", "space_group": "P4_132", "property": "Bader charges", "method": {"name": "r²SCAN, with Bader's analysis of the density", "program": "our DFT code", "known_error": "In our tests on over 100 crystals, our DFT code's and VASP's mean charges of an element differed by 0.01 e in the median, and by about 0.3 e at most, in perchlorates, where our DFT code's match a calculation with all the electrons."}, "notes": ["Sites are numbered by element in the order of the structure's list, and are given only where an element's atoms differ by 0.05 e or more.", "A Bader charge is not an oxidation state: in a salt it's usually smaller, and in an alloy it also counts how the atoms share the space.", "Our own script averages the atoms' charges, and gives any maximum of the density on a bond between two like atoms of a non-metal or metalloid to those atoms.", "Electrons between the atoms, as in an electride, count as an atom's unless the density has a maximum there.", "The remaining notes are on the crystal's structure and ground state.", "r²SCAN can give a metal moments that are too large, or that the real one lacks, and can choose the wrong order."], "caution": "The crystal's structure or ground state is in some doubt; see the notes after the results.", "structure": {"cell": {"a": 6.02}, "sites": [["Co", "8c", 0.0558, 0.0558, 0.0558], ["Co", "12d", 0.125, 0.1991, 0.4491]], "relaxed_in": "r²SCAN", "starting_structure": "a calculated one from the Materials Cloud three-dimensional crystals database, as copied in the data set Massive Atomic Diversity"}, "values": {"mean_charges_e": {"Co": 0.0}, "charges_of_unlike_sites_e": {"Co1": -0.1, "Co2": 0.07}, "mean_basin_volumes_Å3": {"Co": 10.9}}, "ground_state": {"method": "r²SCAN", "program": "our DFT code", "energy_above_hull_meV_per_atom": 60, "magnetic_order": "ferromagnetic"}, "notes_on_the_results": {"notes": ["The remaining notes are on the crystal's structure and ground state.", "The crystal lies 60 meV per atom above another structure of this formula, one from the Materials Project in space group Im-3m.", "Another structure of this formula, a measured one (COD 9010968) in space group Fm-3m, lies 54 meV per atom below the crystal."]}, "run_times": {"this_property": ["Our DFT code, r²SCAN single point with Bader charges (20 atoms, 500 k-points, spin-polarised): 72 s on 16 vCPUs (AMD EPYC)."]}}